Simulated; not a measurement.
{"formula": "YbFe4Sb12", "space_group": "Im-3", "property": "core-level shift in X-ray photoemission", "of": {"line": "Yb 4d", "reference": "fcc ytterbium, in space group 225"}, "method": {"name": "r²SCAN without spin–orbit coupling, with a core electron lifted to the Fermi level on one atom in a supercell of 34 atoms, and the valence electrons relaxed (ΔSCF). Our own script subtracts the reference crystal's result", "program": "VASP 6.6.1", "known_error": "We have set no line of Yb against a measurement, and it may miss by more than other elements' did. Our only tests on magnets were ten lines of Fe, Co, Ni, NiO, Co₃Sn₂S₂, CuBi₂O₄ and VN (to which r²SCAN gives moments), of which divalent Cu's lay 1.5 eV below the measured one, and the others from 0.7 below to 0.4 above, while in ionic oxides without moments most lines were about 1 eV too high."}, "notes": ["A real line of Yb is often split, since a hole can change the filling of the f shell or couple to it, and this gives only one energy for it.", "A positive shift is a higher binding energy than the reference's. The initial-state part is from the level's depth in the ground state, and the screening part is positive where the hole is screened less well than in the reference. Satellites, vibrations and surfaces are left out.", "The level's depth is from the crystal's own cell, and the screening part from two runs of the supercell with the same settings, with the hole and without. There the hole's atom is a species of its own, and the others may have softer PAW files.", "The reference was calculated at its structure as relaxed in r²SCAN.", "The remaining notes are on the crystal's structure and ground state.", "r²SCAN binds trivalent Yb too weakly, by about 0.6 eV for each Yb atom beyond its usual error, and divalent YbCl₂ by 0.4, in our tests against measurement. It also puts Yb's filled 4f levels too high, which narrows the gap of a compound of divalent Yb or closes it. r²SCAN puts the magnetic metals Cr, Fe and Co too low in energy beside many of their compounds, so one that has been made can seem unstable, most of all where that element is among its competing phases.", "r²SCAN can give a metal moments that are too large, or that the real one lacks, and can choose the wrong order."], "structure": {"cell": {"a": 9.186}, "sites": [["Yb", "2a", 0, 0, 0], ["Fe", "8c", 0.25, 0.25, 0.25], ["Sb", "24g", 0, 0.1596, 0.3354]], "relaxed_in": "r²SCAN", "starting_structure": "a calculated one from the Open Quantum Materials Database"}, "values": {"binding_energy_shift_eV": 0.26, "initial_state_part_eV": -0.03, "screening_part_eV": 0.29, "counted_from": "the Fermi level", "reference_counted_from": "the Fermi level"}, "ground_state": {"method": "r²SCAN", "program": "our DFT code", "energy_above_hull_meV_per_atom": 53, "magnetic_order": "antiferromagnetic"}, "notes_on_the_results": {"notes": ["Only the shift is given, since we have no measured line of the reference to set a scale.", "The spins were started in the crystal's antiferromagnetic order. The reference, fcc ytterbium, is calculated with no moments allowed, so any shift includes what the moments themselves do.", "The f states of Yb are treated as ordinary bands, without spin–orbit coupling or a correction for their correlation. If they lie at the Fermi level, both the hole's screening and the energy, which is counted from there, are less sure than usual. This treatment puts Yb's 4f level so high that some semiconductors with Yb come out as metals. For the hole's screening alone, Yb is taken as divalent, with its 4f electrons held in the core.", "The remaining notes are on the crystal's structure and ground state.", "Spin–orbit coupling takes the ground state's density of states at the Fermi level from 0.33 to 0.48 per eV per atom."]}, "run_times": {"this_property": ["VASP, r²SCAN ground state with its core levels, 2 runs: 32 s (1 atom, 18×18×18 k-mesh) and 2.0 h (34 atoms, 128 k-points, spin-polarised) on 16 vCPUs (AMD EPYC).", "VASP, r²SCAN ΔSCF core-level binding energy from a ground state and a core-hole run, 2 runs: 4.0 min (27 atoms, 3×3×3 k-mesh) and 8.0 min (34 atoms, 32 k-points, spin-polarised) on 16 vCPUs (AMD EPYC).", "Together these used 36 vCPU-hours.", "Its runs, timed or not, include those on its reference."]}}